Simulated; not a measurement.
{"formula": "Sr4ThN4", "space_group": "C2/m", "property": "relaxed structure and formation energy", "method": {"name": "r²SCAN", "program": "our DFT code", "known_error": "On compounds other than oxides and halides in our tests, it missed measured formation enthalpies by 0.06 eV per atom and volumes by 1.6% on average. Its competing phases and elements may have used any of our builds. Put on one zero, their energies agreed within 0.13 meV per atom in nine of ten, but about one magnetic run in fifty ended in another state."}, "notes": ["A learned potential took the relaxation's first steps, and DFT finished it. No distortion of lower symmetry was looked for, except any that an order of spins or orbitals brings, so the crystal may be unstable against one.", "The hull is built from a list of measured and predicted phases of these elements, in the same method. Most of those were relaxed by a learned potential and then loosely by DFT, which in a few left the potential's cell as it was.", "In our tests the cohesive energies of Th to Cm missed by up to 1 eV per atom.", "A label such as Sr1 counts that element's sites, in the structure's order.", "The formation energy is relative to fcc Sr (ferromagnetic in r²SCAN, unlike the real metal; the moments lower that metal by about 8 meV per Sr atom), fcc Th and N₂ molecules.", "Our list of phases has no other structure of this formula, so none was compared.", "Thorium has no stable isotope, so this crystal is radioactive."], "caution": "Some of these results are doubtful; see the notes after them.", "structure": {"cell": {"a": 12.559, "b": 3.783, "c": 9.453, "beta": 120.97}, "sites": [["Sr", "4i", 0.2064, 0, 0.8195], ["Sr", "4i", 0.3813, 0, 0.6215], ["Th", "2a", 0, 0, 0], ["N", "4i", 0.1993, 0, 0.2845], ["N", "4i", 0.4181, 0, 0.0918]], "relaxed_in": "r²SCAN", "before_relaxation": {"source": "a calculated one from the Alexandria database", "space_group": "C2/m", "cell": {"a": 12.608, "b": 3.795, "c": 9.487, "beta": 120.66}, "sites": [["Sr", "4i", 0.2071, 0, 0.8189], ["Sr", "4i", 0.3831, 0, 0.6216], ["Th", "2a", 0, 0, 0], ["N", "4i", 0.1968, 0, 0.2828], ["N", "4i", 0.4181, 0, 0.0904]]}}, "values": {"formation_energy_eV_per_atom": -1.007, "energy_above_hull_meV_per_atom": 54, "cohesive_energy_eV_per_atom": 4.59, "band_gap_eV": 0.0, "states_at_fermi_level_per_eV_per_atom": 0.03, "unenhanced_sommerfeld_coefficient_mJ_per_K2_per_mol_of_atoms": 0.07, "density_g_per_cm3": 5.51, "volume_Å3_per_atom": 21.4, "magnetic_order": "none", "formation_energy_with_spin_orbit_eV_per_atom": -1.008, "band_gap_with_spin_orbit_eV": 0.0, "states_at_fermi_level_with_spin_orbit_per_eV_per_atom": null, "dimensions_of_bonding": 3, "is_polar": false, "nearest_neighbours_Å": {"Sr–N": 2.51, "Th–N": 2.51}, "neighbours": {"Sr1": "5 N (1 at 2.58, 2 at 2.67 and 2 at 2.84 Å) [SrN₅ square pyramid]", "Sr2": "4 N (2 at 2.51, 1 at 2.58 and 1 at 2.81 Å) [SrN₄, with angles of 89, 98, 99 and 168°]", "Th": "6 N (4 at 2.51 and 2 at 2.56 Å) [ThN₆ octahedron, angles 82 to 98°]", "N1": "5 Sr (2 at 2.51, 2 at 2.67 and 1 at 2.81 Å) and 1 Th at 2.56 Å", "N2": "2 Th at 2.51 Å and 4 Sr (2 at 2.58 and 2 at 2.84 Å)"}, "shortest_distances_of_other_pairs_Å": {"Sr–Sr": 3.45, "Sr–Th": 3.62, "Th–Th": 3.78}, "lowest_mixture_of_other_formulas": [{"formula": "SrThN2", "space_group": "R-3m", "share_of_atoms": 0.444, "formation_energy_eV_per_atom": -1.535, "structure_is_by_analogy": true}, {"formula": "Sr2N", "space_group": "R-3m", "share_of_atoms": 0.333, "formation_energy_eV_per_atom": -0.683, "structure_is_from": "the Materials Project"}, {"formula": "SrN", "space_group": "C2/m", "share_of_atoms": 0.222, "formation_energy_eV_per_atom": -0.679, "structure_is_from": "the Materials Project"}], "energy_above_that_mixture_meV_per_atom": 54}, "notes_on_the_results": {"notes": ["The values with spin–orbit coupling rest on a further run, with no atom moved. All the others leave it out. In our tests on ThN and ThTe, the coupling raised the formation energy by 0.01 eV per atom in our DFT code, but by 0.06 and 0.03 in VASP. The states vary steeply with energy near the Fermi level, so their average can be far from the density at that level itself.", "The states at the Fermi level are averaged over about 0.1 eV. Its bands overlap so little that this average may be what gives it most of them, so they and the Sommerfeld coefficient are only rough.", "Through its 5 N, Sr1 shares edges with 5 Sr and 3 Th, and corners with 7 Sr (Sr–N–Sr 94 to 176°) and 2 Th. Through its 4 N, Sr2 shares edges with 3 Sr and 2 Th, and corners with 9 Sr (Sr–N–Sr 94 to 176°) and 1 Th. Through its 6 N, Th shares edges with 10 Sr and 2 Th, and corners with 6 Sr.", "No moments survive from a start with parallel spins.", "Any gap is under 0.05 eV, as the valence and conduction bands touch or nearly do.", "With spin–orbit coupling it has no gap, as the valence and conduction bands overlap by at least 0.15 eV. Without it there is none, as they overlap by at least 0.02 eV. The two overlaps come from different k-points, so a change in them needn't all be the coupling's.", "Its bands, in r²SCAN, touch or overlap only slightly, and that functional can close a real gap."]}, "run_times": {"relaxation_and_ground_state": ["The learned potential PET-MAD, first guess at the structure, which DFT may not use (9 atoms): 14 s on 4 vCPUs (AMD EPYC).", "Our DFT code, r²SCAN single point, 2 runs (9 atoms): 15 s (180 k-points, light settings) and 18 s (48 k-points, spin-polarised) on 4 vCPUs (Intel Xeon).", "Our DFT code, r²SCAN single point, 2 runs (9 atoms): 9 s (180 k-points, spin-polarised, light settings) and 13 s (480 k-points) on 16 vCPUs (Intel Xeon).", "Our DFT code, r²SCAN relaxation (9 atoms, 200 k-points, 6 steps): 15 s on 16 vCPUs (Intel Xeon).", "Our DFT code, r²SCAN single point with band energies (9 atoms, 240 k-points, bands at 315 k-points): 11 s on 16 vCPUs (Intel Xeon).", "Our DFT code, r²SCAN single point with band energies (9 atoms, 240 k-points, bands at 10 k-points): 25 s on 4 vCPUs (Intel Xeon).", "Our DFT code, r²SCAN single point with density of states (9 atoms, 108 k-points, 864-point k-mesh for the density of states): 12 s on 16 vCPUs (Intel Xeon).", "Our DFT code, r²SCAN+SOC single point with density of states (9 atoms, 108 k-points, 864-point k-mesh for the density of states): 28 s on 16 vCPUs (Intel Xeon).", "Our DFT code, r²SCAN+SOC single point with band energies (9 atoms, 108 k-points, bands at 11 k-points): 13 s on 16 vCPUs (Intel Xeon).", "Together these used 32 vCPU-minutes."]}}